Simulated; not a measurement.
{"formula": "C6H4PbS2", "space_group": "P2_1/c", "property": "refractive index and optical absorption", "method": {"name": "r²SCAN+rVV10 by independent particles, moved to HSE06's gap, without excitons, local fields, phonons or spin–orbit coupling", "program": "dft", "known_error": "In our tests on 54 crystals with direct gaps over 1.2 eV, it missed the refractive index measured below the gap by 3% on average, while Abbe numbers were about a quarter too high, and absorption near the edge was often only half the measured."}, "notes": ["Local fields, which are strong in a molecule or a molecular ion, would lower the index most along its bonds, and can halve the birefringence. If p, d or f levels of Pb form a band edge, spin–orbit coupling mixes them, which can brighten a weak or forbidden transition, though not one that parity forbids, and can shrink the spread between polarisations.", "The onsets share the error of HSE06's gap. In our tests on 56 compounds of Tl, Pb or Bi, HSE06 without spin–orbit coupling missed the measured gap by 0.5 eV on average, and was usually too wide.", "The remaining notes are on the crystal's structure and ground state.", "Without spin–orbit coupling, the gap in r²SCAN+rVV10 of a compound of Pb, Bi or Po can be far wider than the real one, as it is in PbTe and Bi₂Te₃.", "With spin–orbit coupling a gap in r²SCAN+rVV10 is usually too narrow, so it needn't be nearer the real one than the gap without."], "caution": "Some of these results are doubtful; see the notes after them.", "structure": {"cell": {"a": 7.41, "b": 5.157, "c": 17.494, "beta": 92.41}, "sites": [["Pb", "4e", 0.2485, 0.1281, 0.2496], ["C", "4e", 0.0484, 0.6817, 0.9459], ["C", "4e", 0.0532, 0.5346, 0.0774], ["C", "4e", 0.1015, 0.7149, 0.0222], ["C", "4e", 0.398, 0.1869, 0.9607], ["C", "4e", 0.4399, 0.2165, 0.0383], ["C", "4e", 0.4579, 0.53, 0.4213], ["H", "4e", 0.0876, 0.6756, 0.4041], ["H", "4e", 0.1813, 0.6174, 0.5392], ["H", "4e", 0.3168, 0.1654, 0.4315], ["H", "4e", 0.3931, 0.113, 0.5676], ["S", "4e", 0.1211, 0.5866, 0.1742], ["S", "4e", 0.4013, 0.5801, 0.3234]], "relaxed_in": "r²SCAN+rVV10", "starting_structure": "a measured one from the Crystallography Open Database"}, "values": {"refractive_index_at_long_wavelengths": 2.37, "electronic_permittivity": 5.62, "refractive_index_at_589_nm": 2.63, "refractive_index_at_589_nm_by_polarisation": {"at 12° from a": 2.41, "along b": 2.57, "at 14° from c": 2.88}, "birefringence_at_long_wavelengths": 0.354, "birefringence_at_589_nm": 0.463, "abbe_number": null, "onset_of_direct_absorption_at_1_per_μm_eV": 2.2, "onset_above_band_gap_eV": 0.36, "onset_of_direct_absorption_at_10_per_μm_eV": 3.12, "direct_absorption_at_589_nm_per_μm": 0.32, "efficiency_of_an_ideal_solar_cell_0.5_μm_thick_by_direct_absorption_percent": 15.1}, "ground_state": {"method": "r²SCAN+rVV10", "program": "dft", "energy_above_hull_meV_per_atom": 177, "magnetic_order": "none"}, "notes_on_the_results": {"notes": ["Every transition is moved up by 0.52 eV, which makes the least direct gap 1.95 eV, as in HSE06. The band gap in HSE06 is 1.84 eV, and without phonons nothing is absorbed between the two.", "The transition across r²SCAN+rVV10's least direct gap, at Γ, is weak: its Kane energy 2|p|²/m is 0.09 eV, as a mean over polarisations. The first transition at that point whose mean Kane energy is 1 eV or more lies 1.42 eV higher.", "Some polarisation reaches 1 per μm at 2.13 eV, and at 2.57 eV all of them do, a spread of 0.44 eV. The first polarisation lies at 39° from a and the last at 37° from c, 89° apart.", "Up to 9 eV, the mean ε₂, smoothed, has a peak of 7.3 at 5.3 eV.", "Light of 589 nm lies above the direct gap, so the index there is the real part of a complex one, which we haven't tested and which can change fast with the wavelength. The mean index rises by 0.2227 from 656 to 486 nm, for an Abbe number of 7.3, which doesn't count, since the crystal absorbs at or near those wavelengths.", "Sunlight (AM1.5G) offers 18.6 mA/cm² above the band gap of 1.84 eV, of which a film 500 nm thick on a mirror, with no reflection at its front, absorbs 10.8 by direct transitions. With only the radiative loss of a perfect absorber with that gap, a film's efficiency would be 15.1%.", "Spin–orbit coupling, which is left out, narrows the least direct gap by 0.28 eV, and may move the onsets by as much. The absorption at 589 nm could then be much stronger."]}, "run_times": {"this_property": ["HSE06 single point with band energies (52 atoms, 18 k-points, bands at 7 k-points): 60 s on 32 vCPUs (AMD EPYC).", "r²SCAN+rVV10 single point with independent-particle optics, 2 runs (52 atoms, 24 k-points): 27 s (1 k-point for the optics, 65 empty bands) and 9.2 min (147 empty bands) on 16 vCPUs (AMD EPYC).", "Together these used 3.1 vCPU-hours."]}}